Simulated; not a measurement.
{"formula": "PmPuO4", "space_group": "R-3m", "property": "magnetic ground state among collinear orders", "method": {"name": "r²SCAN", "program": "our DFT code", "known_error": "On compounds of Ce, Yb and the actinides in our tests, it told rightly whether a magnet has a net moment or is an antiferromagnet in 29 of 41, and gave moments to 30 of 43 that have no magnetic order."}, "notes": ["The moments are spins alone, and a site's is that within a sphere whose radius is about 0.4 of its atom's shortest bond.", "A label such as O1 counts that element's sites, in the structure's order.", "The values with spin–orbit coupling rest on a further run, with no atom moved and the spins started along c. All the others leave it out. That run, and the one without it on the same k-points, are VASP's in r²SCAN, since our DFT code can't add it with our PAW files that hold 4f electrons in the core. VASP's hold them there too. A small change in an actinide's spin doesn't show that the coupling matters little.", "Pm is calculated as trivalent, with its 4f electrons held in the core, so their moment and levels are left out. Its PAW file is pslibrary's, regenerated with an added f projector that was set by agreement with VASP.", "A partly filled 5f shell has several states in r²SCAN, and a calculation can end in one that is up to 0.1 eV per atom above the lowest, with another gap and another ranking of the magnetic orders.", "The moments on plutonium are the spins alone, without the orbital moment, which opposes the spin and is usually as large or larger. The real moments on plutonium, and their order, may be quite different, or they may vanish.", "r²SCAN puts the filled 5f levels of plutonium too high and the empty ones too low, so the real gap may be much wider than r²SCAN's, as it was by 1.5 to 2 eV in our tests of three dioxides.", "With spin–orbit coupling a gap in r²SCAN is usually too narrow, so it needn't be nearer the real one than the gap without.", "The ground state's values with spin–orbit coupling are our DFT code's without it, plus the changes that VASP finds in r²SCAN, since our DFT code can't add it with our PAW files that hold 4f electrons in the core."], "caution": "Some of these results are doubtful; see the notes after them.", "values": {"magnetic_order_without_4f_moments": "ferromagnetic", "kind_of_order_is_decided_in_this_method": true, "net_moment_without_4f_moments_μB_per_formula_unit": 3.0, "magnetisation_without_4f_moments_T": 0.44, "site_moments_without_4f_moments_μB": {"Pu": 2.85, "O1": -0.06, "O2": -0.09}, "with_spin_orbit": {"sizes_of_spin_moments_without_4f_moments_μB": {"Pu": 2.7}, "net_spin_moment_without_4f_moments_μB_per_formula_unit": 2.9}, "without_it_on_the_same_k_points": {"sizes_of_spin_moments_without_4f_moments_μB": {"Pu": 2.82}, "net_spin_moment_without_4f_moments_μB_per_formula_unit": 3.0}, "list_of_orders": [{"order": "parallel spins", "energy_meV_per_magnetic_atom": 0}, {"order": "spins opposed in none of the Pu–Pu pairs at 3.88 Å, all at 6.49 Å and none at 6.71 Å", "energy_meV_per_magnetic_atom": 1.7}, {"order": "spins opposed in 1/3 of the Pu–Pu pairs at 3.88 Å, 1/6 at 6.49 Å and 2/3 at 6.71 Å", "energy_meV_per_magnetic_atom": 12.4}, {"order": "spins opposed in 2/3 of the Pu–Pu pairs at 3.88 Å, 1/3 at 6.49 Å and 2/3 at 6.71 Å", "energy_meV_per_magnetic_atom": 23}]}, "structure": {"cell": {"a": 3.876, "c": 18.28}, "sites": [["Pm", "3a", 0, 0, 0], ["Pu", "3b", 0, 0, 0.5], ["O", "6c", 0, 0, 0.1337], ["O", "6c", 0, 0, 0.384]], "relaxed_in": "r²SCAN", "starting_structure": "a calculated one from the Alexandria database"}, "ground_state": {"method": "r²SCAN", "program": "our DFT code", "energy_above_hull_meV_per_atom": 0}, "notes_on_the_results": {"notes": ["By their coarse meshes of k-points, the list's energies can be several meV off.", "This is the lowest state found from eight collinear starts. The list's distances and energies, per Pu, are from rougher runs with fewer k-points, on the structure relaxed from parallel spins. With the full k-points, and relaxed only where that promised a gain, the best other state lies 1.7 meV per Pu higher. The list leaves out further states, from +23 up.", "The ground state's band edges weren't searched for again with spin–orbit coupling, so its gap with that may be too wide."]}}